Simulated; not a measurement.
{"formula": "ScPd6Sn2", "space_group": "C2/m", "property": "electric field gradients and quadrupole couplings", "method": {"name": "r²SCAN", "program": "our DFT code", "known_error": "In our tests on 74 crystals, 83 quadrupole couplings of various elements lay typically 10% from the measured ones, and within 25% four times in five, though small ones can be far off."}, "notes": ["The gradients are for atoms at rest. Vzz is the tensor's principal value of largest size. A coupling is the size of eQVzz/h, for the isotope's tabulated quadrupole moment Q (Stone, IAEA, INDC(NDS)-0833, 2021). A site's number counts its element's sites in the structure's order.", "Spin–orbit coupling is left out, which can move the gradients at and beside Sn. In our tests it moved some heavy elements' by next to nothing, and Bi's in Bi₂Se₃ by over half."], "caution": "Some of these results are doubtful; see the notes after them.", "values": {"sites": {"Sc": {"Vzz_1e21_V_per_m2": 1.86, "asymmetry": 0.28, "Vzz_axis": "at 57° to its shortest bond (to Pd)", "isotope": "45Sc", "quadrupole_coupling_size_MHz": 9.87, "highest_NQR_line_MHz": 2.1}, "Pd1": {"Vzz_1e21_V_per_m2": 6.85, "asymmetry": 0.05, "isotope": "105Pd", "quadrupole_coupling_size_MHz": 109, "highest_NQR_line_MHz": 32.8}, "Pd2": {"Vzz_1e21_V_per_m2": -3.52, "asymmetry": 0.89, "isotope": "105Pd", "quadrupole_coupling_size_MHz": 56.2, "highest_NQR_line_MHz": 15.1}, "Pd3": {"Vzz_1e21_V_per_m2": -5.13, "asymmetry": 0.67, "isotope": "105Pd", "quadrupole_coupling_size_MHz": 81.9, "highest_NQR_line_MHz": 22.9}, "Sn": {"Vzz_1e21_V_per_m2": -4.31, "asymmetry": 0.16}}}, "structure": {"cell": {"a": 8.787, "b": 4.215, "c": 8.297, "beta": 104.2}, "sites": [["Sc", "2a", 0, 0, 0], ["Pd", "4i", 0.0109, 0, 0.3239], ["Pd", "4i", 0.3405, 0, 0.4398], ["Pd", "4i", 0.3453, 0, 0.0978], ["Sn", "4i", 0.3076, 0, 0.7516]], "relaxed_in": "r²SCAN", "starting_structure": "a calculated one from the Alexandria database"}, "ground_state": {"method": "r²SCAN", "program": "our DFT code", "energy_above_hull_meV_per_atom": 29, "magnetic_order": "none"}, "notes_on_the_results": {"notes": ["The gradient at Pd1, Pd2 and Pd3 is what is left of large parts that cancel. In our repeats of gradients over 0.3 × 10²¹ V/m² that passed our other checks, our DFT code's and VASP's sizes differed by over a quarter at 3 of 36 sites of Pd and 12 of 55 of Pt.", "At Pd1, Pd2, Pd3 and Sn, a coarser mesh of k-points may change the gradient by up to a quarter, or by 0.04 × 10²¹ V/m² where it is small.", "Where the asymmetry is near 1, Vzz's sign and axis say little."]}, "run_times": {"this_property": ["Our DFT code, r²SCAN single point with electric field gradients, 2 runs (9 atoms): 21 s (1,296 k-points) and 46 s (2,800 k-points) on 16 vCPUs (AMD EPYC)."]}}